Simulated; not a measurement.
{"formula": "Ba2Pt3Zn6", "space_group": "P-62m", "property": "relaxed structure and formation energy", "method": {"name": "r²SCAN", "program": "our DFT code", "known_error": "On alloys and other crystals with few anions or none in our tests, it missed measured formation enthalpies by 0.05 eV per atom and volumes by 1.5% on average. Its competing phases and elements may have used any of our builds. Put on one zero, their energies agreed within 0.13 meV per atom in nine of ten, but about one magnetic run in fifty ended in another state."}, "notes": ["A learned potential took the relaxation's first steps, and DFT finished it. No distortion of lower symmetry was looked for, except any that an order of spins or orbitals brings, so the crystal may be unstable against one.", "The values with spin–orbit coupling rest on a further run, with no atom moved. All the others leave it out. In our tests on six compounds, our DFT code and VASP differed by 0.01 eV per atom on average in the coupling's effect on the formation energy.", "The hull is built from a list of measured and predicted phases of these elements, in the same method. Most of those were relaxed by a learned potential and then loosely by DFT, which in a few left the potential's cell as it was.", "In our tests the cohesive energies of 22 transition metals missed by 0.4 eV per atom on average, and a compound carries its elements' errors in proportion.", "The states at the Fermi level are averaged over about 0.1 eV.", "A label such as Zn1 counts that element's sites, in the structure's order.", "The formation energy is relative to bcc Ba, fcc Pt and hcp Zn.", "Our list of phases has no other structure of this formula, so none was compared."], "structure": {"cell": {"a": 7.89, "c": 4.278}, "sites": [["Ba", "2c", "1/3", "2/3", 0], ["Pt", "3g", 0.3661, 0, 0.5], ["Zn", "3f", 0.1854, 0, 0], ["Zn", "3g", 0.7124, 0, 0.5]], "relaxed_in": "r²SCAN", "before_relaxation": {"source": "a calculated one from the Alexandria database", "space_group": "P-62m", "cell": {"a": 7.978, "c": 4.354}, "sites": [["Ba", "2c", "1/3", "2/3", 0], ["Pt", "3g", 0.364, 0, 0.5], ["Zn", "3f", 0.1866, 0, 0], ["Zn", "3g", 0.7099, 0, 0.5]]}}, "values": {"formation_energy_eV_per_atom": -0.508, "energy_above_hull_meV_per_atom": 89, "cohesive_energy_eV_per_atom": 3.23, "band_gap_eV": 0.0, "states_at_fermi_level_per_eV_per_atom": 0.38, "unenhanced_sommerfeld_coefficient_mJ_per_K2_per_mol_of_atoms": 0.89, "density_g_per_cm3": 9.01, "volume_Å3_per_atom": 20.97, "magnetic_order": "none", "formation_energy_with_spin_orbit_eV_per_atom": -0.482, "band_gap_with_spin_orbit_eV": 0.0, "states_at_fermi_level_with_spin_orbit_per_eV_per_atom": 0.38, "dimensions_of_bonding": 3, "is_polar": false, "nearest_neighbours_Å": {"Zn–Zn": 2.53, "Pt–Zn": 2.57, "Ba–Pt": 3.3}, "neighbours": {"Ba": "6 Pt at 3.30 Å and 9 Zn (3 at 3.37 and 6 at 3.55 Å)", "Pt": "5 Zn (2 at 2.57, 2 at 2.63 and 1 at 2.73 Å) and 4 Ba at 3.30 Å", "Zn1": "6 Zn (2 at 2.53 and 4 at 2.92 Å), 2 Pt at 2.57 Å and 2 Ba at 3.37 Å", "Zn2": "3 Pt (2 at 2.63 and 1 at 2.73 Å), 4 Zn at 2.92 Å and 4 Ba at 3.55 Å"}, "lowest_mixture_of_other_formulas": [{"formula": "BaPt2Zn3", "space_group": "Cmcm", "share_of_atoms": 0.455, "formation_energy_eV_per_atom": -0.664, "structure_is_from": "Alexandria"}, {"formula": "BaPtZn2", "space_group": "Cmcm", "share_of_atoms": 0.364, "formation_energy_eV_per_atom": -0.602, "structure_is_by_analogy": true}, {"formula": "BaPt2Zn9", "space_group": "I4_1/amd", "share_of_atoms": 0.182, "formation_energy_eV_per_atom": -0.422, "structure_is_from": "Alexandria"}], "energy_above_that_mixture_meV_per_atom": 89}, "notes_on_the_results": {"notes": ["No lower state came from starting with parallel spins."]}, "run_times": {"relaxation_and_ground_state": ["The learned potential PET-MAD, first guess at the structure, which DFT may not use (11 atoms): 11 s on 4 vCPUs (Intel Xeon).", "Our DFT code, r²SCAN single point, 5 runs (11 atoms): from 15 s (200 k-points, light settings) to 40 s (588 k-points) on 4 vCPUs (AMD EPYC), summing to 2.3 min.", "Our DFT code, r²SCAN relaxation (11 atoms, 225 k-points, 5 steps): 11 s on 16 vCPUs (AMD EPYC).", "Our DFT code, r²SCAN single point with band energies (11 atoms, 225 k-points, bands at 116 k-points): 15 s on 16 vCPUs (AMD EPYC).", "Our DFT code, r²SCAN single point with density of states (11 atoms, 112 k-points, 896-point k-mesh for the density of states): 36 s on 4 vCPUs (AMD EPYC).", "Our DFT code, r²SCAN+SOC single point with density of states (11 atoms, 112 k-points, 896-point k-mesh for the density of states): 35 s on 16 vCPUs (AMD EPYC).", "Together these used 28 vCPU-minutes."]}}